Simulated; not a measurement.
{"formula": "BaH2SiP4O14", "space_group": "P-1", "property": "dielectric response", "method": {"name": "r²SCAN perturbation theory, at 0 K", "program": "dft"}, "notes": ["Any group that turns in the real crystal, and would add to the static permittivity, is held here in one orientation.", "The indices and the reflectance, at normal incidence, hold well below the gap and above the vibrations, and the polarisability is by Clausius and Mossotti's relation. A single permittivity is a mean over directions, and the single index and the reflectance follow from the mean electronic permittivity. The principal indices are listed lowest first, and the birefringence is their spread.", "Tensors have x along a and y in the plane of a and b, and a Born tensor is that of the atom at its site's listed position, with a row for each direction of the field. An element's sites are numbered in the structure's order.", "The listed frequencies are harmonic, at Γ and transverse, with each degenerate set given once. Stability away from Γ wasn't calculated.", "The remaining notes are on the crystal's structure and ground state.", "The gap in r²SCAN is typically 20 to 30% too narrow, by our tests."], "caution": "Some of these results are doubtful; see the notes after them.", "values": {"static_permittivity": 7.15, "electronic_permittivity": 2.58, "ionic_permittivity": 4.57, "refractive_index": 1.61, "principal_refractive_indices": [1.584, 1.602, 1.632], "birefringence": 0.047, "reflectance_below_the_gap": 0.054, "electronic_polarisability_Å3_per_formula_unit": 21.2, "static_permittivity_tensor": [[6.73, -0.24, -0.12], [-0.24, 8.04, 1.02], [-0.12, 1.02, 6.69]], "electronic_permittivity_tensor": [[2.65, -0.04, -0.02], [-0.04, 2.56, -0.02], [-0.02, -0.02, 2.53]], "born_charges_e": [{"site": "Ba", "mean": 2.76, "tensor": [[2.75, 0.04, -0.05], [-0.05, 2.4, -0.24], [0.05, -0.32, 3.13]]}, {"site": "H", "mean": 0.89, "tensor": [[1.84, -0.61, 0], [-0.34, 0.47, 0.01], [0.03, -0.03, 0.36]]}, {"site": "Si", "mean": 4.31, "tensor": [[4.43, -0.28, 0.65], [0.24, 4.46, -0.16], [-0.55, 0.26, 4.03]]}, {"site": "P1", "mean": 3.5, "tensor": [[3.51, 0.33, -0.19], [-0.23, 3.85, 0], [0.05, -0.44, 3.15]]}, {"site": "P2", "mean": 3.59, "tensor": [[3.6, -0.17, -0.19], [-0.05, 3.76, 0.11], [0.14, 0.42, 3.41]]}, {"site": "O1", "mean": -1.7, "tensor": [[-1.21, 0.09, -0.1], [0.09, -2.16, 0.94], [-0.04, 0.83, -1.72]]}, {"site": "O2", "mean": -1.59, "tensor": [[-2.09, -0.07, 0.45], [-0.03, -1.4, 0.25], [0.37, 0.39, -1.28]]}, {"site": "O3", "mean": -1.74, "tensor": [[-2.19, -0.55, -0.45], [-0.7, -1.48, -0.31], [-0.39, -0.41, -1.55]]}, {"site": "O4", "mean": -1.66, "tensor": [[-1.05, 0.41, 0.17], [0.54, -2.8, -0.36], [0.15, -0.29, -1.14]]}, {"site": "O5", "mean": -1.48, "tensor": [[-2.26, 0.03, -0.39], [-0.02, -1.12, -0.18], [-0.41, -0.13, -1.08]]}, {"site": "O6", "mean": -1.73, "tensor": [[-2.08, 0.59, 0.7], [0.56, -1.44, -0.39], [0.65, -0.4, -1.65]]}, {"site": "O7", "mean": -1.61, "tensor": [[-1.65, 0.08, -0.31], [0.08, -1.1, 0.15], [-0.31, 0.08, -2.08]]}], "infrared_active_frequencies_cm-1": [56, 99, 118, 123, 132, 204, 210, 258, 290, 331, 369, 391, 425, 431, 455, 476, 485, 545, 562, 605, 652, 711, 771, 847, 959, 994, 1065, 1085, 1122, 1157, 1188, 1210, 2732], "permittivity_that_each_adds": [1.13, 0.3, 0.63, 0.01, 0.14, 0.03, 0.03, 0.28, 0.04, 0.02, 0.0, 0.17, 0.11, 0.11, 0.02, 0.26, 0.17, 0.2, 0.1, 0.05, 0.03, 0.04, 0.08, 0.01, 0.14, 0.06, 0.01, 0.14, 0.03, 0.07, 0.1, 0.0, 0.07], "other_optical_frequencies_cm-1": [67, 118, 134, 146, 183, 211, 221, 267, 297, 378, 406, 436, 457, 475, 504, 544, 551, 581, 651, 774, 871, 955, 992, 1046, 1078, 1120, 1156, 1213, 1276, 2724], "highest_polar_longitudinal_frequency_cm-1": 2837}, "structure": {"cell": {"a": 4.614, "b": 6.613, "c": 9.024, "alpha": 75.14, "beta": 85.55, "gamma": 75.82}, "sites": [["Ba", "1a", 0, 0, 0], ["H", "2i", 0.4582, 0.4583, 0.1693], ["Si", "1b", 0, 0, 0.5], ["P", "2i", 0.0954, 0.5614, 0.7376], ["P", "2i", 0.4138, 0.1687, 0.6651], ["O", "2i", 0.0736, 0.2285, 0.3642], ["O", "2i", 0.1137, 0.5613, 0.1658], ["O", "2i", 0.1491, 0.0743, 0.6483], ["O", "2i", 0.2884, 0.4258, 0.6267], ["O", "2i", 0.3206, 0.6118, 0.8349], ["O", "2i", 0.3542, 0.8524, 0.4616], ["O", "2i", 0.4871, 0.9093, 0.172]], "relaxed_in": "r²SCAN", "starting_structure": "a measured one from the Crystallography Open Database"}, "ground_state": {"method": "r²SCAN", "program": "dft", "energy_above_hull_meV_per_atom": 0, "magnetic_order": "none"}, "notes_on_the_results": {"notes": ["Of the 4.57 that the ions add to the mean permittivity, 1.13 comes from the vibration at 56 cm⁻¹ (kinetic energy 73% Ba and 16% O) and 0.63 from that at 118 cm⁻¹ (59% Ba and 32% O). The polar vibrations' mean frequency, weighted by what each adds and taken over inverse squares, is 100 cm⁻¹.", "The lowest optical vibration's kinetic energy is 73% Ba and 16% O, and the highest one's 92% H.", "A proton lies in a short hydrogen bond, which harmonic vibrations describe poorly.", "The structure's symmetry forbids piezoelectricity."], "on_the_method": {"known_error": "In our tests against measurements, in r²SCAN, electronic permittivities of main-group and closed-shell compounds were typically 4% too high (65 crystals), and static ones under 20 were 4% off (85, mostly measured at room temperature), but no tested crystal was molecular or hydrogen-bonded."}}, "run_times": {"this_property": ["r²SCAN DFPT Γ-point phonons, permittivity and Born charges with their ground state (22 atoms, 40 k-points, further k-points of its own for the field's response): 46 s on 16 vCPUs (Intel Xeon)."]}}